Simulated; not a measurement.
{"formula": "Sr2Ni4Sn3Ge", "space_group": "P-4m2", "property": "optical response and colour of a metal", "method": {"name": "r²SCAN", "program": "dft", "known_error": "In our tests on 21 metals, its reflectance near 633 nm missed the measured one by 4 percentage points in the median, but by 19 to 28 in copper, TiN and AuAl₂, and in an earlier test by 38 in VN."}, "notes": ["The spectrum is that of independent particles, without local fields or spin–orbit coupling. The free electrons' damping isn't calculated, but taken as 0.1 eV. The transitions between bands are smeared by 0.1 eV, and their lifetimes, which would smooth peaks and dips, are left out.", "A reflectance is a flat surface's at normal incidence, and the colour is that of its mirror reflection in daylight. They and ε are means over polarisations. The film is free-standing and has that mean ε, and the sunlight is AM1.5G. The sphere is far smaller than the wavelength, and a value for a range is a mean over photon energy.", "The lowest plasmon is taken as the first energy at which ε₁ rises through zero with an ε₂ under 2, or under 5 if that zero is sharp. The strongest peak of energy loss can lie far higher. Over 8 eV ε₁ often grazes zero, so the plasmon can be many eV wide, and another zero could have counted. Its energy hasn't been tested against measurement."], "structure": {"cell": {"a": 4.417, "c": 10.225}, "sites": [["Sr", "2g", 0, 0.5, 0.251], ["Ni", "1a", 0, 0, 0], ["Ni", "1b", 0.5, 0.5, 0], ["Ni", "2g", 0, 0.5, 0.6189], ["Sn", "1c", 0.5, 0.5, 0.5], ["Sn", "2g", 0, 0.5, 0.8765], ["Ge", "1d", 0, 0, 0.5]], "relaxed_in": "r²SCAN", "starting_structure": "a calculated one from the Alexandria database"}, "values": {"unscreened_plasma_energy_of_free_electrons_eV": 4.45, "least_unscreened_plasma_energy_over_polarisations_eV": 3.02, "polarisation_of_plasmon_and_onset": "across c", "lowest_plasmon_eV": 12.88, "interband_onset_eV": null, "reflectance_percent": {"450 nm": 40, "550 nm": 49, "633 nm": 59, "650 nm": 61}, "permittivity_at_633_nm": {"ε1": -6.3, "ε2": 9.5}, "interband_ε2": {"0.5 eV": 91, "0.75 eV": 51, "1 eV": 30, "1.25 eV": 23, "1.5 eV": 13, "2 eV": 9.0, "3 eV": 7.1, "5 eV": 6.0}, "plasmonic_quality_−ε1/ε2_at_633_nm": 0.66, "colour_CIELAB": {"L*": 76, "a*": 5, "b*": 11, "C*": 12}, "sunlight_absorbed_by_an_opaque_piece_percent": 38, "daylight_through_a_10_nm_film_percent": 44, "width_of_hyperbolic_range_eV": 0.0, "absorption_of_a_small_sphere_in_water_um2_per_um3": {"400 to 700 nm": 29, "700 to 1350 nm": 6.0}, "mean_interband_ε2_from_800_to_2500_nm": 38}, "ground_state": {"method": "r²SCAN", "program": "dft", "energy_above_hull_meV_per_atom": 73, "magnetic_order": "none"}, "notes_on_the_results": {"notes": ["The free electrons' plasma energy is 4.45 eV (5.0 across c and 3.0 along c). The plasmon is given for light polarised across c, where the crystal conducts best. That polarisation's ε₁ first rises through zero at 3.11 eV, but with an ε₂ of 7.3 that is too damped to count as a plasmon. The lowest zero that is sharp, or has little loss, is the plasmon at 12.88 eV.", "Up to 8 eV, the mean ε₂ of the transitions between bands has local peaks of 10 at 4.1 eV and 6.4 at 6.2 eV. For light polarised across c, the ε₂ of the transitions between bands is already over 1 at 0.3 eV, the lowest energy that is looked at, so no onset is given. A clear window, in which it stays under 1 just above the plasmon, is looked for only where the plasmon lies under 5 eV.", "At 633 nm, depending on the polarisation, it reflects 58% across c and 61% along c, a contrast of 3 points.", "Between 0.5 and 5 eV, a small sphere of it in water absorbs with its most prominent peak at 3.24 eV, where its cross-section for each volume is 36 μm² per μm³ and ε is 0.42 + 7.1i for the polarisation that absorbs most. By 5 eV that cross-section has risen further, to 77. The sphere's plasmon needs ε₁ near −3.5 and a small ε₂.", "From 5.35 eV to 6.06 eV, ε₁ is negative for one polarisation and positive for another, and that is the widest of several such stretches. But to count as hyperbolic it has to be larger in size than ε₂ in both, and no such range is 0.05 eV wide. Within that stretch it comes nearest at 5.46 eV, where ε is −0.43 + 5.3i across c and 0.42 + 4.8i along c."]}, "run_times": {"this_property": ["r²SCAN single point with independent-particle optics (10 atoms, 294 k-points, 147-point k-mesh for the optics, 166 bands, k·p interpolation between the k-points): 2.1 min on 4 vCPUs (AMD EPYC)."]}}